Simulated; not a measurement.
{"formula": "AlNbO4", "space_group": "Pbcn", "property": "effective masses", "method": {"name": "r²SCAN without spin–orbit coupling or phonons, as the bare bands' conductivity masses, averaged over each edge's carriers at 300 K", "program": "The DFT code and BoltzTraP2 26.3.1", "known_error": "In our tests against HSE06 with spin–orbit coupling, r²SCAN's mean masses were 8% off for the electrons of 12 semiconductors and 13% off for the holes of nine, which were mostly too light."}, "notes": ["A carrier's mass is the harmonic mean over directions.", "The distance to the next band is the least at one k-point, among the states within 0.1 eV of the edge.", "Coordinates of k are in the reciprocal axes of the conventional cell.", "The remaining notes are on the crystal's structure and ground state.", "In a wide-gap oxide of Ti, V, Nb, Ta, Mo or W, the gap in r²SCAN is typically 0 to 15% below the measured edge of absorption, by our tests."], "caution": "Some of these results are doubtful; see the notes after them.", "structure": {"cell": {"a": 4.478, "b": 11.299, "c": 4.759}, "sites": [["Al", "4c", 0, 0.0662, 0.25], ["Nb", "4c", 0, 0.3331, 0.25], ["O", "8d", 0.2266, 0.1869, 0.0806], ["O", "8d", 0.2324, 0.0572, 0.5773]], "relaxed_in": "r²SCAN", "starting_structure": "a guess, made by putting other elements into another crystal's structure, and relaxing or resizing it with learned potentials"}, "values": {"electron_mass_mₑ": 1.3, "electron_masses_by_direction_mₑ": {"along c": 0.92, "along a": 1.5, "along b": 1.9}, "electron_density_of_states_mass_mₑ": 2.7, "effective_density_of_conduction_states_at_300_K_per_cm3": 1.1e+20, "conduction_bottom_at": "Γ", "distance_to_the_next_conduction_band_eV": 0.0, "hole_mass_mₑ": 1.8, "hole_masses_by_direction_mₑ": {"along a": 1.4, "along c": 1.4, "along b": 4.5}, "hole_density_of_states_mass_mₑ": 2.9, "effective_density_of_valence_states_at_300_K_per_cm3": 1.2e+20, "valence_top_at": "near k = (0.4, 0, 0)", "distance_to_the_next_valence_band_eV": 0.0}, "ground_state": {"method": "r²SCAN", "program": "dft", "energy_above_hull_meV_per_atom": 17, "magnetic_order": "none"}, "notes_on_the_results": {"notes": ["HSE06 puts the conduction bottom near k = (0, 0, 0.45), so the electrons' masses may differ from these.", "The remaining notes are on the crystal's structure and ground state.", "The crystal lies 17 meV per atom above another structure of this formula, one from the Materials Project in space group C2/m."]}, "run_times": {"this_property": ["r²SCAN single point with band energies, 6 runs (24 atoms, 40 k-points): from 6 s (bands at 48 k-points) to 18 s (bands at 320 k-points) on 16 vCPUs (AMD EPYC), summing to 82 s.", "r²SCAN single point with band energies (24 atoms, 40 k-points, bands at 1 k-point): 12 s on 4 vCPUs (AMD EPYC).", "BoltzTraP2, band interpolation and Boltzmann transport (24 atoms, 10 bands, 753 irreducible k-points): 32 s on 4 vCPUs (Intel Xeon).", "Together these used 25 vCPU-minutes."]}}